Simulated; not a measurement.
{"formula": "Y4Sb3As", "space_group": "Cmmm", "property": "band gap", "method": {"name": "HSE06, without phonons or spin–orbit coupling, but for the values that name the coupling", "program": "dft", "known_error": "In our tests HSE06 closed several narrow gaps, of up to 0.3 eV, and an optical one of 0.75 eV. A zero can also be false where the real crystal has a lower symmetry."}, "values": {"band_gap_eV": 0.0, "band_gap_with_spin_orbit_eV": 0.0}, "structure": {"cell": {"a": 8.629, "b": 12.179, "c": 4.301}, "sites": [["Y", "4g", 0.2389, 0, 0], ["Y", "4j", 0, 0.244, 0.5], ["Sb", "2c", 0.5, 0, 0.5], ["Sb", "4e", 0.25, 0.25, 0], ["As", "2d", 0, 0, 0.5]], "relaxed_in": "r²SCAN+rVV10", "starting_structure": "a calculated one from the Alexandria database"}, "ground_state": {"method": "r²SCAN+rVV10", "program": "dft", "energy_above_hull_meV_per_atom": 24, "band_gap_eV": 0.0, "band_gap_with_spin_orbit_eV": 0.0, "magnetic_order": "none"}, "notes_on_the_results": {"notes": ["When HSE06 is made self-consistent with spin–orbit coupling, there is still no gap."]}, "run_times": {"this_property": ["HSE06 single point with band energies (8 atoms, 105 k-points, bands at 6 k-points): 36 s on 16 vCPUs (AMD EPYC).", "r²SCAN+SOC single point with band energies (8 atoms, 120 k-points, with a search for the band edges over many further k-points): 12 s on 16 vCPUs (AMD EPYC).", "HSE06+SOC single point with band energies (8 atoms, 105 k-points, bands at 2 k-points): 2.0 min on 32 vCPUs (AMD EPYC).", "r²SCAN single point, 2 runs (8 atoms): 9 s (54 k-points) and 20 s (384 k-points) on 4 vCPUs (AMD EPYC).", "r²SCAN single point with band energies (8 atoms, 224 k-points, bands at 168 k-points): 6 s on 16 vCPUs (AMD EPYC).", "Together these used 79 vCPU-minutes."]}}